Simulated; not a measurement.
{"formula": "Sc2Sn3", "space_group": "Fdd2", "property": "Bader charges", "method": {"name": "r²SCAN, with Bader's analysis of the density", "program": "our DFT code", "known_error": "In our tests on over 100 crystals, our DFT code's and VASP's mean charges of an element differed by 0.01 e in the median, and by about 0.3 e at most, in perchlorates, where our DFT code's match a calculation with all the electrons."}, "notes": ["Sites are numbered by element in the order of the structure's list, and are given only where an element's atoms differ by 0.05 e or more.", "A Bader charge is not an oxidation state: in a salt it's usually smaller, and in an alloy it also counts how the atoms share the space.", "Our own script averages the atoms' charges, and gives any maximum of the density on a bond between two like atoms of a non-metal or metalloid to those atoms.", "Electrons between the atoms, as in an electride, count as an atom's unless the density has a maximum there.", "The values leave out spin–orbit coupling."], "values": {"mean_charges_e": {"Sc": 1.4, "Sn": -0.93}, "charges_of_unlike_sites_e": {"Sn1": -1.12, "Sn2": -0.84}, "mean_basin_volumes_Å3": {"Sc": 13.1, "Sn": 30.0}}, "structure": {"cell": {"a": 10.454, "b": 14.968, "c": 5.942}, "sites": [["Sc", "16b", 0.0323, 0.1959, 0], ["Sn", "8a", 0, 0, 0.0539], ["Sn", "16b", 0.0552, 0.103, 0.5324]], "relaxed_in": "r²SCAN", "starting_structure": "a calculated one from the Alexandria database"}, "ground_state": {"method": "r²SCAN", "program": "our DFT code", "energy_above_hull_meV_per_atom": 84, "magnetic_order": "none"}, "run_times": {"this_property": ["Our DFT code, r²SCAN single point with Bader charges (10 atoms, 480 k-points): 23 s on 16 vCPUs (AMD EPYC)."]}}